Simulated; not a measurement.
{"formula": "La4GeTe3", "space_group": "I4/mmm", "property": "Bader charges", "method": {"name": "r²SCAN+rVV10, with Bader's analysis of the density", "program": "our DFT code", "known_error": "In our tests on over 100 crystals, our DFT code's and VASP's mean charges of an element differed by 0.01 e in the median, and by about 0.3 e at most, in perchlorates, where our DFT code's match a calculation with all the electrons."}, "notes": ["A Bader charge is not an oxidation state: in a salt it's usually smaller, and in an alloy it also counts how the atoms share the space.", "Our own script averages the atoms' charges, and gives any maximum of the density on a bond between two like atoms of a non-metal or metalloid to those atoms.", "Electrons between the atoms, as in an electride, count as an atom's unless the density has a maximum there.", "The values leave out spin–orbit coupling."], "values": {"mean_charges_e": {"La": 1.53, "Ge": -1.88, "Te": -1.41}, "mean_basin_volumes_Å3": {"La": 24.6, "Ge": 39.9, "Te": 42.1}}, "structure": {"cell": {"a": 6.417, "c": 12.852}, "sites": [["La", "4c", 0, 0.5, 0], ["La", "4e", 0, 0, 0.2365], ["Ge", "2a", 0, 0, 0], ["Te", "2b", 0, 0, 0.5], ["Te", "4d", 0, 0.5, 0.25]], "relaxed_in": "r²SCAN+rVV10", "starting_structure": "a calculated one from the Alexandria database"}, "ground_state": {"method": "r²SCAN+rVV10", "program": "our DFT code", "energy_above_hull_meV_per_atom": 23, "magnetic_order": "none"}, "notes_on_the_results": {"notes": ["The remaining notes are on the crystal's structure and ground state.", "Another structure of this formula, one from OQMD in space group Cmmm, lies 20 meV per atom below the crystal."]}, "run_times": {"this_property": ["Our DFT code, r²SCAN+rVV10 single point with Bader charges (8 atoms, 392 k-points): 34 s on 4 vCPUs (AMD EPYC)."]}}